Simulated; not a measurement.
{"formula": "BiGa3(BO3)4", "space_group": "R32", "property": "piezoelectric response", "method": {"name": "r²SCAN, from the Berry phases and stresses of strained cells, the Born charges and the vibrations at Γ, at 0 K", "program": "dft", "known_error": "In our tests of r²SCAN on three crystals like wurtzite, d₃₃ was 2 to 20% from the measured one, and a soft crystal's coefficients, or those whose electrons' and atoms' parts largely cancel, can be much further off."}, "notes": ["The coefficients are the independent ones of one domain, in Voigt's notation, with x along a and y in the plane of a and b. e is for a held strain, and d for a free crystal. Both change sign in the inverted crystal.", "The values leave out spin–orbit coupling.", "The remaining notes are on the crystal's structure and ground state.", "With spin–orbit coupling a gap in r²SCAN is usually too narrow, so it needn't be nearer the real one than the gap without."], "values": {"largest_longitudinal_e_C_per_m2": 0.41, "largest_longitudinal_d_pC_per_N": 3.1, "largest_shear_d_pC_per_N": 7.1, "size_of_hydrostatic_d_pC_per_N": 0.0, "largest_longitudinal_g_mV_m_per_N": 27.4, "largest_thickness_coupling_k2_percent": 0.4, "largest_shear_thickness_coupling_k2_percent": 2.4, "largest_clamped_film_e31f_C_per_m2": 0.74, "largest_harvesting_figure_GPa": 5.0, "e_C_per_m2": {"e11": 0.41, "e14": -0.23}, "d_pC_per_N": {"d11": 3.1, "d14": -5.2}, "elastic_constants_GPa": {"C11": 364, "C12": 205, "C13": 112, "C33": 231, "C44": 59.6, "C14": 14.0}}, "structure": {"cell": {"a": 9.512, "c": 7.479}, "sites": [["Bi", "3a", 0, 0, 0], ["Ga", "9d", 0.5529, 0, 0], ["B", "3b", 0, 0, 0.5], ["B", "9e", 0.4455, 0, 0.5], ["O", "9e", 0.5905, 0, 0.5], ["O", "9e", 0.8545, 0, 0.5], ["O", "18f", 0.0285, 0.2165, 0.1867]], "relaxed_in": "r²SCAN", "starting_structure": "a calculated one from the Alexandria database"}, "ground_state": {"method": "r²SCAN", "program": "dft", "energy_above_hull_meV_per_atom": 8, "magnetic_order": "none"}, "notes_on_the_results": {"notes": ["The longitudinal e is largest in size along a, at +0.41 C/m². Of that, −0.40 comes from the electrons with the atoms held, and +0.81 from the atoms' shifts, to which the vibration at 86 cm⁻¹ (57% Bi, 22% Ga and 18% O, by kinetic energy) gives +0.61.", "A plate's most nearly longitudinal thickness vibration has a coupling k² of up to 0.4%, with the plate's normal along a. Along it, the static permittivity with the cell held is 12.2, and the stiffness against stretching is 364 GPa. A shear thickness vibration's k² is up to 2.4%, with the normal along (x, y, z) = (0.00, −0.95, 0.32). Its motion is along (x, y, z) = (1.00, 0.00, 0.00), with an e of 0.44 C/m² in size and a stiffness at zero field of 68.9 GPa. The static permittivity along that normal is 12.6.", "In a film that its substrate holds in the plane, the transverse coefficient e₃₁,f, which is the charge on its faces for a stretch in the plane, is up to 0.74 C/m² in size, with the film's normal along a. With that normal, e₃₁,f is −0.74 C/m² for a stretch along (x, y, z) = (0.00, 0.93, 0.37), against −0.03 for one across that. Of the −0.74, +0.55 comes from the electrons with the atoms held, and −1.29 from the atoms' shifts, to which the vibration at 86 cm⁻¹ (57% Bi, 22% Ga and 18% O, by kinetic energy) gives −0.98. The harvesting figure e₃₁,f²/ε is up to 5.0 GPa, with the normal along a, where the film's relative permittivity is 12.3.", "In size, the largest longitudinal d is 3.1 pC/N, along a. The largest voltage coefficient g of a plate with electrodes on its faces, which is d over the free crystal's permittivity, both along its normal, is 27.4 mV m/N, along a. The largest shear coefficient of any cut is 7.1 pC/N in size, with the field along (x, y, z) = (0.00, −0.94, 0.35), and the shear in a plane that contains the field. The crystal isn't polar, so an equal pressure on all sides gives no polarisation.", "The remaining notes are on the crystal's structure and ground state.", "Without spin–orbit coupling, a wide gap in r²SCAN of an oxide of Bi is typically within about 10% of the measured edge of absorption."]}, "run_times": {"this_property": ["r²SCAN DFPT Γ-point phonons, permittivity and Born charges with their ground state (20 atoms, 54 k-points, further k-points of its own for the field's response): 38 s on 16 vCPUs (AMD EPYC).", "r²SCAN single point with Berry-phase polarisation, 5 runs (20 atoms, 4×4×4 k-mesh): 11 to 19 s each on 4 vCPUs (AMD EPYC), summing to 80 s.", "Together these used 15 vCPU-minutes."]}}